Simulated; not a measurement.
{"step": "CH2CHCH* → CHCHCH* + H*", "face": "Ni(111)", "about": "Part of a network of reactions for the thermal atomic layer deposition of Ni on itself. The slab was cut from the crystal at rev-vdW-DF2's lattice (a = 3.497 Å), and is 6.1 Å thick, with its lowest 50% of atoms held. It's a magnet in rev-vdW-DF2, with up to 0.7 μB on an atom, and the learned potentials that proposed its structures take no spin. In rev-vdW-DF2's tests of this slab with Cl, CO and an adatom, a finer k-mesh than the energies' moved an energy of adsorption by up to 0.01 eV (0.8%), a wider cell (where the site was the same) by 0.007 eV (0.4%), and more held layers by 0.01 eV (0.6%), where the percentages are of those energies' mean size. r²SCAN+rVV10 makes the clean slab a stronger magnet than rev-vdW-DF2 does (0.81 μB an atom against 0.65), and can stand apart on it: counted from CH₄ and H₂, it puts a C atom 0.48 eV higher, against at most 0.13 on the pure metals without spin.", "method": "Plane-wave PAW DFT in our DFT code. rev-vdW-DF2 made the structures and vibrations, from starts that learned potentials proposed, and r²SCAN+rVV10, optB88-vdW and RPBE are single points on those structures. optB88-vdW is close kin to rev-vdW-DF2, so their agreement shows little, and RPBE has no dispersion, so it binds large fragments too weakly. A star marks what is adsorbed. Each fragment is alone in its cell on a clean face, where a film that grows is crowded and rough. Energies are electronic, with no zero-point energy unless they say so. The slab is Ni64, with its lowest 32 atoms held, in a cell of 0.85 nm² by 22.5 Å, with a dipole correction. Its k-mesh is 2×2 shifted for structures and 3×3 shifted for energies, which are extrapolated from a Gaussian smearing of 0.2 eV. Each energy had a search for lower electronic states. rev-vdW-DF2's also tested for a magnet, and the other methods have spin only where it found one. Wavenumbers are with the slab held still, so by the reduced mass the stretch of a bond to one of its atoms is too low, by up to about half where that atom is much the lighter. Reactants and products are each at their lowest found, and apart, from runs that aren't among those timed here. Atoms count as bonded within 1.22 times the sum of their covalent radii plus 0.1 Å, and hollows of different stacking aren't told apart.", "search": "The learned potential PET-MAD began 18 scans and 40 guesses with the bonds half made, and refined the lowest, which it also tried at 24 other places. Another learned potential climbed from 32 copies of the lowest tops. DFT tried 2 of the lowest paths, and a lower one may exist. Moves between sites and conformers are taken to be faster than the step. One calculator jumped between all these structures, which is the likely cause of any warning on its trajectory's energy.", "known_errors": ["Against 15 barriers of small molecules on Ru, Rh, Ir and NiAl, derived from measurements (three are those of functionals that match molecular beams, one of them RPBE), the mean absolute error was 0.41 eV (46% of the mean size) in rev-vdW-DF2, 0.50 (55%) in r²SCAN+rVV10, 0.35 (39%) in optB88-vdW and 0.16 (18%) in RPBE. On average rev-vdW-DF2 put the 7 from the gas 0.56 eV (77%) too low, the 5 splittings on the surface 0.29 eV (31%) too low and the 3 recombinations 0.28 eV (22%) too high. In rev-vdW-DF2, 29 differences between them of over 0.2 eV (0.87 on average) were 58% off, and 86% had the right sign. So rev-vdW-DF2 missed our pass mark (0.2 eV and 25%, with differences under 50% off and 85% right in sign). RPBE met it. Trends between faces are barely tested. No measured case had a halogen, a precursor or a large ligand, or was on Mo or a silicide.", "A random 162 steps were searched again on PET-MAD alone, about three times as hard and from another seed. In rev-vdW-DF2 its top was over 0.1 eV lower (about 14% of a typical barrier) in 24, and that much higher in 11. Only 10 of the lower ones were converged saddles that lead to the products, and those were at most 0.5 eV lower.", "As a test of the program alone, VASP made r²SCAN+rVV10 single points on the same structures for 1099 steps of smaller fragments without spin. Its barriers differed from our DFT code's by a mean 0.004 eV (0.6% of their mean size), and by at most 0.03."], "outcome": "The top is a saddle that was converged on DFT's forces, with a negative curvature along its mode. DFT relaxations from its two sides gave the structures before and after it. Those could stop at 0.05 eV/Å, so either may be a shelf and no true minimum.", "top_above_the_reactants_eV": {"rev-vdW-DF2": 0.45, "r²SCAN+rVV10": 0.5, "optB88-vdW": 0.49, "RPBE": 0.51, "range": "0.06 eV, 12% of their mean size (0.05 eV without RPBE)"}, "reaction_energy_eV": {"rev-vdW-DF2": -0.13, "r²SCAN+rVV10": -0.06, "optB88-vdW": -0.11, "RPBE": -0.05, "range": "0.08 eV, of values near zero (0.07 eV without RPBE)", "signs": "agree"}, "rates": {"about": "By transition-state theory, at kT/h over the highest in free energy of the top and the two sides, with no tunnelling, diffusion or count of equivalent paths. Where two fragments meet, a constant is per site, and is to be multiplied by both coverages. The adsorbate's atoms vibrate harmonically on a rigid slab, with imaginary modes and those under 50 cm⁻¹ raised to that, which understates the entropy of what is loosely bound.", "°C": [200, 300, 400], "forward": {"rev-vdW-DF2_zero_point_change_to_the_top_eV": -0.13, "rev-vdW-DF2_prefactor_over_the_top_at_300_°C_per_s": "1.0e+13", "log10_rate_constant_per_s": {"rev-vdW-DF2": [9.5, 10.2, 10.6], "r²SCAN+rVV10": [8.9, 9.7, 10.3], "optB88-vdW": [9.0, 9.8, 10.3], "RPBE": [8.9, 9.6, 10.2], "range": [0.6, 0.6, 0.4], "range_without_RPBE": [0.6, 0.5, 0.3]}}, "backward": {"rev-vdW-DF2_zero_point_change_to_the_top_eV": -0.02, "rev-vdW-DF2_prefactor_over_the_top_at_300_°C_per_s": "1.4e+13", "log10_rate_constant_per_s": {"rev-vdW-DF2": [7.1, 8.2, 9.0], "r²SCAN+rVV10": [7.3, 8.4, 9.1], "optB88-vdW": [6.9, 8.1, 8.9], "RPBE": [7.3, 8.4, 9.2], "range": [0.4, 0.3, 0.3], "range_without_RPBE": [0.4, 0.3, 0.2]}}}, "in_rev-vdW-DF2": {"apart": {"CH2CHCH*": "C to 3 Ni (×2); C to 1 Ni; H to 1 Ni", "CHCHCH*": "C to 3 Ni (×2); C to 1 Ni", "H*": "H to 3 Ni"}, "along_the_path": {"before": {"eV_against_the_top_on_the_structures_mesh": -0.46, "parting_C5–H7_Å": 1.14, "bonded": "C to 3 Ni (×2); C to 1 Ni; H to 1 Ni"}, "top": {"eV_against_the_top_on_the_structures_mesh": 0.0, "parting_C5–H7_Å": 1.7, "bonded": "C to 3 Ni (×2); C to 1 Ni; H to 1 Ni"}, "after": {"eV_against_the_top_on_the_structures_mesh": -0.56, "parting_C5–H7_Å": 2.82, "bonded": "C to 3 Ni (×2); C to 1 Ni; H to 3 Ni"}}, "at_the_top": {"bonds_to_the_slab_Å": {"C1–Ni(s)": [1.9, 2.05, 2.1], "C3–Ni(s)": [2.05], "C5–Ni(s)": [1.89, 2.15, 2.17], "H7–Ni(s)": [1.5]}, "own_bonds_Å": {"C1–H2": 1.12, "C1–C3": 1.43, "C3–H4": 1.1, "C3–C5": 1.44, "C5–H6": 1.11}, "bader_charge_e": -0.64, "bader_charges_e": {"C1": -0.37, "H2": 0.04, "C3": -0.08, "H4": 0.05, "C5": -0.31, "H6": 0.06, "H7": -0.04}, "work_function_eV": {"clean": 5.33, "with_it": 4.65}, "d_band_centre_of_the_bonded_atoms_when_clean_eV": -1.46, "moment_of_the_cell_μB": {"clean": 41.45, "with_it": 39.82}, "largest_move_of_a_slab_atom_Å": 0.13, "wavenumbers_cm-1": "826i 157 210 244 322 406 452 469 591 666 779 885 982 1051 1158 1217 1334 1855 2809 2914 3000", "structure_Å": "C1 0.00 0.00 1.45; H2 0.19 -0.92 2.05; C3 -0.93 0.91 2.04; H4 -1.50 0.59 2.93; C5 -1.17 2.22 1.51; H6 -1.77 2.87 2.17; H7 0.31 3.06 1.47; Ni(s) -1.47 0.62 0.09; Ni(s) -0.15 -1.49 0.06; Ni(s) 1.14 0.62 0.06; Ni(s) -2.63 2.80 0.06; Ni(s) -0.14 2.86 0.06"}}, "run_times": ["a search for a fragment's poses with the learned potential PET-MAD (71 atoms): 557 s on 16 vCPUs (Intel Xeon).", "a search for a step's saddles with the learned potential PET-MAD (71 atoms): 718 s on 16 vCPUs (Intel Xeon).", "rev-vdW-DF2 search for a saddle and its ends in our DFT code, with the learned potential PET-MAD choosing the steps (71 atoms): 694 s on 16 vCPUs (AMD EPYC).", "rev-vdW-DF2 relaxation of a slab in our DFT code (64 atoms): 78 s on 16 vCPUs (AMD EPYC).", "rev-vdW-DF2 single point on a slab in our DFT code, with a search for lower electronic states, 3 runs (64 to 71 atoms): 145 to 277 s each on 16 vCPUs (AMD EPYC, Intel Xeon).", "r²SCAN+rVV10 single point on a slab in our DFT code, with a search for lower electronic states, 2 runs (64 to 71 atoms): 550 to 581 s each on 16 vCPUs (AMD EPYC, Intel Xeon).", "optB88-vdW single point on a slab in our DFT code, with a search for lower electronic states, 2 runs (64 to 71 atoms): 158 to 201 s each on 16 vCPUs (AMD EPYC).", "RPBE single point on a slab in our DFT code, with a search for lower electronic states, 2 runs (64 to 71 atoms): 316 to 399 s each on 16 vCPUs (Intel Xeon).", "searches for saddles and their ends with a learned potential, and not DFT (71 atoms): 18 s on one shared H100.", "rev-vdW-DF2 force constants of an adsorbate by finite differences in our DFT code, 2 runs (71 atoms): 516 to 880 s each on 16 vCPUs (AMD EPYC, Intel Xeon)."]}